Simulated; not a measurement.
{"material": "amorphous Si₇₃H₂₇ at 1.958 g/cm³", "nominal_atomic_percent": {"H": 27.0, "Si": 73.0}, "how_its_cells_were_made": "Learned potentials (NEPs) cooled 6 melts of about 126 atoms (starting temperature 2000 to 2300 K) at 18 to 290 K/ps, at the stated density. Of several coolings of each, the amorphous one of lowest energy was annealed by the learned potential PET-MAD. The amorphous ones were 6 from NEP89. VASP, in r²SCAN+rVV10 without spin, then relaxed each glass's atoms at 0 K. Springs hindered gas molecules from forming while it was hot. The density is an input. So fast a quench leaves far more dangling bonds than a real film has, and the composition may really crystallise or unmix.", "cell": "Number 1 of 6. One cell's values scatter about the glass's.", "atoms_in_the_cell": {"H": 34, "Si": 91}, "structure": {"method": "A learned potential's quench, last relaxed in r²SCAN+rVV10 by our DFT code.", "cubic_cell_side_angstrom": 12.999, "positions_angstrom": {"H": [[8.42, 2.23, 6.85], [3.17, 11.59, 6.37], [5.68, 3.31, 9.0], [3.15, 4.26, 7.61], [3.13, 1.64, 0.84], [12.58, 0.85, 6.37], [5.87, 1.14, 8.64], [3.57, 2.84, 5.64], [10.16, 0.56, 6.27], [3.76, 11.72, 9.72], [4.12, 4.23, 1.23], [10.3, 1.41, 8.13], [2.9, 5.55, 11.07], [0.18, 0.29, 1.46], [8.03, 1.92, 3.76], [2.29, 12.61, 4.08], [5.18, 11.94, 7.96], [4.06, 12.1, 2.52], [1.53, 1.73, 4.78], [0.93, 5.4, 10.04], [2.29, 10.02, 7.79], [5.73, 3.28, 12.88], [4.03, 12.65, 12.83], [1.41, 6.15, 12.35], [1.08, 4.05, 7.7], [2.82, 0.98, 6.37], [5.39, 0.94, 1.08], [5.12, 11.19, 12.59], [12.71, 1.74, 9.45], [6.85, 3.78, 3.41], [5.82, 0.03, 10.68], [4.7, 12.93, 4.95], [4.8, 2.91, 3.62], [3.38, 2.82, 10.63]], "Si": [[3.81, 6.71, 10.88], [10.55, 5.33, 0.83], [9.89, 7.88, 8.54], [8.31, 3.24, 10.71], [8.19, 11.86, 8.35], [3.78, 7.25, 8.58], [8.24, 2.35, 0.93], [5.69, 4.99, 5.92], [10.03, 1.2, 12.91], [0.66, 12.07, 10.21], [9.16, 3.52, 6.66], [0.69, 2.95, 4.7], [12.28, 11.19, 4.73], [1.82, 4.82, 3.7], [6.33, 6.8, 4.56], [8.29, 10.21, 6.69], [3.46, 5.35, 1.96], [11.33, 6.12, 8.25], [9.97, 3.74, 4.41], [8.01, 10.86, 10.5], [10.95, 3.83, 8.19], [8.91, 0.99, 10.86], [3.1, 8.81, 12.04], [2.41, 6.43, 5.28], [12.8, 6.37, 10.1], [2.72, 12.71, 9.29], [10.09, 9.91, 11.2], [6.5, 10.64, 5.2], [12.93, 3.93, 6.75], [10.13, 12.38, 1.44], [2.6, 1.55, 10.74], [7.49, 7.43, 11.41], [6.77, 4.29, 9.28], [1.88, 8.69, 1.07], [7.57, 5.14, 7.28], [6.76, 0.55, 0.66], [6.41, 9.22, 10.37], [9.65, 7.62, 10.82], [0.29, 1.35, 10.78], [0.74, 7.9, 5.95], [0.09, 9.09, 4.01], [6.03, 8.75, 1.38], [0.05, 12.44, 6.59], [11.29, 9.68, 9.15], [12.25, 6.15, 6.18], [1.69, 6.41, 0.78], [7.96, 7.66, 0.7], [6.03, 5.71, 11.03], [7.96, 7.54, 7.28], [7.05, 12.76, 11.48], [11.34, 6.89, 2.53], [2.64, 11.8, 2.88], [8.24, 5.37, 1.12], [7.85, 12.24, 2.18], [10.89, 10.39, 0.4], [10.07, 10.59, 5.26], [8.22, 3.78, 2.83], [0.29, 8.59, 9.71], [2.86, 0.55, 12.85], [11.75, 2.42, 3.42], [8.57, 7.33, 4.93], [0.16, 5.48, 2.17], [11.07, 5.95, 11.6], [8.99, 9.27, 3.64], [6.99, 4.02, 12.56], [5.81, 8.36, 8.13], [11.96, 11.83, 8.59], [10.04, 0.18, 8.92], [5.17, 9.73, 12.34], [5.84, 0.71, 5.52], [10.52, 6.03, 4.56], [2.37, 12.69, 6.98], [1.84, 8.6, 7.96], [6.2, 13.0, 7.74], [5.36, 8.78, 5.82], [3.68, 8.13, 4.33], [4.96, 2.89, 5.1], [11.82, 2.5, 12.22], [2.25, 9.54, 3.21], [9.67, 12.86, 5.05], [9.98, 8.6, 1.64], [0.25, 10.25, 0.37], [1.17, 10.03, 11.26], [6.99, 10.23, 2.95], [12.03, 3.58, 1.33], [1.24, 12.31, 1.04], [11.31, 0.04, 3.4], [10.57, 3.86, 10.63], [3.69, 5.52, 7.02], [4.96, 7.08, 2.68], [7.7, 0.51, 4.14]]}}, "density": {"method": "It's an input.", "g_per_cm3": 1.96}, "pressure": {"method": "The static pressure at that density, in r²SCAN+rVV10 by our DFT code.", "known_error": "It was within 1.5 GPa of VASP's in 19 films. It depends on the quench, and isn't a prediction of a deposited film's stress.", "gpa": 0.6}, "thermal_conductivity": {"method": "Calculated by the harmonic theory of Allen and Feldman, in r²SCAN+rVV10 without spin, by our plane-wave PAW DFT code. That relaxed the cell's atoms again at its volume, to 0.003 eV/Å, and found its force constants by perturbation theory, at 500 eV and the k-point (¼, ¼, ¼). They were interpolated to 4×4×4 wavevectors. The long-ranged forces of the Born charges are left out in this cell, where the filled and empty levels at that k-point, which may be a defect's, lie within 0.5 eV, and the levels there are smeared by 0.05 eV. A mode's diffusivity sums its couplings to the others by the heat flux, and we gave that sum's delta function a Gaussian's standard deviation of 1.1 meV, which is four spacings of the lower half of the modes. The modes have Bose–Einstein statistics, and the structure is frozen at every temperature. Anharmonicity, the long free paths of sound waves, any electrons' heat and a film's interfaces are left out.", "known_error": "It failed its check, and can read far too low. For 17 films of silicon nitride, silicon and carbon at room temperature, it gave a median 0.7 of the measured value, and 0.4 to 1.0 for eight in ten. It told them apart no better than one constant does. Hydrogenated silicon came out at a third of the measured value, and a bulk diamond-like carbon at under a tenth. Three carbon films read 0.8 to 1.5 at room temperature, and 0.4 to 0.9 at 100 K.", "at_300_k_w_per_m_k": 0.498, "along_x_y_and_z_at_300_k_w_per_m_k": [0.465, 0.45, 0.578], "by_temperature_w_per_m_k": {"100 K": 0.31, "150 K": 0.396, "200 K": 0.446, "250 K": 0.478, "300 K": 0.498, "400 K": 0.521, "500 K": 0.532, "600 K": 0.539}}, "run_times": ["r²SCAN+rVV10 relaxation, perturbation theory and Allen–Feldman sums in our DFT code (125 atoms): 2,303 s on 16 vCPUs (AMD EPYC)."]}